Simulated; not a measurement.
{"formula": "C9H8N2S5", "space_group": "P-1", "property": "spin–orbit splittings at the band edges", "method": {"name": "r²SCAN with spin–orbit coupling", "program": "dft", "known_error": "In our tests on 11 semiconductors with no atom heavier than tellurium, r²SCAN's split-off energies were typically 5% under the measured ones (in Carrier and Wei, arXiv:cond-mat/0403409), while its gaps are usually too narrow, and its spin splittings have had only one test against measurement (Sakano et al., arXiv:1205.3005)."}, "notes": ["The bands, and so the gap, were made self-consistent with spin–orbit coupling, with no atom moved.", "The crystal has an inversion, which with time reversal keeps every level twofold, so no band's spins are split.", "Coordinates of k are in the reciprocal axes of the conventional cell.", "The remaining notes are on the crystal's structure and ground state.", "In a crystal of molecules, the gap in r²SCAN+rVV10 was typically 35 to 45% narrower than by G₀W₀ in our tests."], "structure": {"cell": {"a": 7.959, "b": 8.876, "c": 9.328, "alpha": 91.25, "beta": 112, "gamma": 92.17}, "sites": [["C", "2i", 0.0257, 0.4128, 0.2665], ["C", "2i", 0.0457, 0.244, 0.2457], ["C", "2i", 0.1235, 0.558, 0.6853], ["C", "2i", 0.244, 0.1727, 0.8303], ["C", "2i", 0.3344, 0.383, 0.0239], ["C", "2i", 0.3402, 0.1749, 0.5063], ["C", "2i", 0.3708, 0.862, 0.2913], ["C", "2i", 0.3999, 0.2579, 0.9605], ["C", "2i", 0.4375, 0.1158, 0.6488], ["H", "2i", 0.0012, 0.4664, 0.1564], ["H", "2i", 0.0832, 0.8107, 0.8299], ["H", "2i", 0.1429, 0.225, 0.191], ["H", "2i", 0.1498, 0.4663, 0.3517], ["H", "2i", 0.1447, 0.1229, 0.8727], ["H", "2i", 0.1738, 0.2468, 0.7371], ["H", "2i", 0.4656, 0.1813, 0.0533], ["H", "2i", 0.5023, 0.3026, 0.9185], ["N", "2i", 0.2436, 0.5358, 0.648], ["N", "2i", 0.2776, 0.4813, 0.0725], ["S", "2i", 0.1081, 0.1419, 0.4229], ["S", "2i", 0.2161, 0.92, 0.128], ["S", "2i", 0.2904, 0.7604, 0.4104], ["S", "2i", 0.325, 0.0161, 0.7499], ["S", "2i", 0.4597, 0.2774, 0.4182]], "relaxed_in": "r²SCAN+rVV10", "starting_structure": "a measured one from the Crystallography Open Database"}, "values": {"r²SCAN_gap_without_the_coupling_eV": 2.24, "r²SCAN_gap_with_the_coupling_eV": 2.24, "valence_top_at": "near k = (0.35, −0.04, 0.12)", "conduction_bottom_at": "zone-boundary point k = (0, 0.5, −0.5)", "valence_spin_splitting_meV": 0, "valence_spin_splitting_coefficient_α_eV_Å": 0, "conduction_spin_splitting_meV": 0, "conduction_spin_splitting_coefficient_α_eV_Å": 0}, "ground_state": {"method": "r²SCAN+rVV10", "program": "dft", "energy_above_hull_meV_per_atom": 276, "magnetic_order": "none"}, "notes_on_the_results": {"notes": ["Without the coupling, neither edge is a threefold level that lies clear of the other bands, so no split-off energy is given."]}, "run_times": {"this_property": ["r²SCAN single point, 2 runs (48 atoms): 10 s (3×3×3 k-mesh) and 29 s (72 k-points) on 16 vCPUs (Intel Xeon).", "r²SCAN single point with band energies, 3 runs (48 atoms, 3×3×3 k-mesh): from 20 s (bands at 15 k-points) to 63 s (bands at 107 k-points) on 16 vCPUs (Intel Xeon), summing to 1.8 min.", "r²SCAN+SOC single point with band energies (48 atoms, 3×3×3 k-mesh, with a search for the band edges over many further k-points): 29 s on 16 vCPUs (Intel Xeon).", "Together these used 46 vCPU-minutes."]}}